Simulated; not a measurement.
{"formula": "Ca3SbTe", "space_group": "Cmce", "property": "Mössbauer parameters", "of": {"nucleus": "121Sb"}, "method": {"name": "r²SCAN+rVV10", "program": "dft", "known_error": "In our tests its isomer shifts missed 16 measured ones by 0.5 mm/s on average, and its quadrupole couplings missed 83 measured ones of various elements, three of them Sb's, by 10% in the median."}, "notes": ["The parameters are for atoms at rest. Velocities are for the γ ray of 37.13 keV. The coupling is eQVzz, for the ground level's tabulated quadrupole moment Q of −543 mb (Stone, IAEA, INDC(NDS)-0833, 2021).", "The isomer shift is against InSb, from the density at the nucleus by a straight line that is fitted to the measured shifts of 16 sites. In our tests that line put InSb itself at +0.47 mm/s, and not at zero. How well it ranks similar crystals hasn't been tested.", "Spin–orbit coupling is left out, which can move the gradients at and beside Sb and Te. In our tests it moved some heavy elements' by next to nothing, and Bi's in Bi₂Se₃ by over half.", "The remaining notes are on the crystal's structure and ground state.", "Without spin–orbit coupling, a narrow gap in r²SCAN+rVV10 of a compound of Sb, Te, Hg or Tl can be too wide as well as too narrow."], "values": {"sites": {"Sb": {"isomer_shift_mm_per_s": 1.53, "quadrupole_coupling_mm_per_s": -3.45, "Vzz_1e21_V_per_m2": 7.88, "asymmetry": 0.09, "Vzz_axis": "along b"}}}, "structure": {"cell": {"a": 13.09, "b": 11.334, "c": 8.534}, "sites": [["Ca", "8f", 0, 0.0774, 0.2184], ["Ca", "16g", 0.1533, 0.1491, 0.5855], ["Sb", "8e", 0.25, 0.1001, 0.25], ["Te", "8f", 0, 0.1813, 0.8831]], "relaxed_in": "r²SCAN+rVV10", "starting_structure": "a calculated one from the Alexandria database"}, "ground_state": {"method": "r²SCAN+rVV10", "program": "dft", "energy_above_hull_meV_per_atom": 89, "magnetic_order": "none"}, "notes_on_the_results": {"notes": ["By Löwdin's projections, Sb's valence shell holds 1.60 s and 4.31 p electrons, of which the p orbital along the axis of Vzz holds 1.42 electrons, and the two across it 1.45 each on average. These counts move charge from anions to cations, so they compare only between sites with like neighbours, and to about 0.03 electron. In our tests an imbalance of under 0.2 electron followed the gradient poorly. In a few test crystals an s electron was worth about −19 mm/s of shift, and a p electron +1."]}, "run_times": {"this_property": ["r²SCAN+rVV10 single point with electric field gradients (20 atoms, 72 k-points): 18 s on 16 vCPUs (AMD EPYC).", "r²SCAN+rVV10 single point (20 atoms, 72 k-points): 22 s on 16 vCPUs (AMD EPYC).", "Together these used 11 vCPU-minutes."]}}